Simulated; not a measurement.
{"formula": "SrLa2Al2O7", "space_group": "I4/mmm", "property": "point defect", "of": {"defect": "O vacancy", "site": ["O", "2b", 0, 0, 0.5]}, "method": {"name": "r²SCAN supercell at one k-point, searched from several starting structures in PBEsol, corrected for its size, and set against HSE06's band edges", "program": "VASP 6.6.1, with our DFT code for the band edges and the permittivity, and pydefect 0.10.1 for the correction", "known_error": "Seven anion vacancies' levels were 0.6 eV from measured ones on average; formation energies were 0.5 eV off for Schottky and Frenkel pairs, nearly all in halides, and a like calculation of neutral oxygen vacancies was 0.8 eV off."}, "notes": ["Charges from +2 to 0 were calculated, in a supercell of 108 atoms whose images lie 11.3 Å apart. There, at one mean-value k-point, away from Γ, VASP relaxed nine defect structures with PBEsol, and then, with r²SCAN, the best at each charge that the defect held. A relaxation stops, often at its first step in the second functional, once it is predicted to gain under 4 meV more in the first or 8 meV in the second, and that gain is counted. One that runs out of steps may have up to 50 meV left. The size correction (after Kumagai and Oba) uses a static permittivity of 20 to 26 by axis. Of three sites it is on the one that is lowest at a charge of +2, by 0.30 and 0.72 eV in PBEsol. Its other charges were started only there, and on another site its levels may differ.", "The remaining notes are on the crystal's structure and ground state.", "The gap in r²SCAN is typically 20 to 30% too narrow, by our tests."], "caution": "Some of these results are doubtful; see the notes after them.", "values": {"host_band_gap_eV": 4.38, "stable_charges": [2, 1, 0], "further_charges_may_be_stable": true, "transition_levels": [{"charges": "+2/+1", "above_valence_band_eV": 3.64, "below_conduction_band_eV": 0.74}, {"charges": "+1/0", "above_valence_band_eV": 4.19, "below_conduction_band_eV": 0.19}], "formation_energy_with_fermi_level_at_valence_band_top_eV": {"+2": -6.26, "+1": -2.62, "0": 1.57}, "formation_energy_with_fermi_level_in_mid_gap_eV": -1.88, "growth_for_these_energies": {"favours_the_defect": "most", "chemical_potentials_from_elements_at_0_K_eV": {"O": -5.63}, "in_equilibrium_with": ["the phases into which the crystal would decompose, in its place", "solid LaAlO₃ from the Materials Project", "solid LaAl₂ from the Materials Project", "solid La₂O₃ from the Materials Project"]}, "opposite_growth": {"chemical_potentials_from_elements_at_0_K_eV": {"O": -1.1}, "in_equilibrium_with": ["the phases into which the crystal would decompose, in its place", "O₂ gas at 1000 K and 1 bar"], "adds_to_formation_energy_eV": 4.53}, "unpaired_electrons": {"+2": 0, "+1": 1, "0": 0}, "capture_of_a_carrier": {"charge_before": 1, "captures": "hole", "zero_phonon_line_eV": 3.64, "relaxation_energy_eV": 1.25, "mean_phonon_energy_meV": 62, "huang_rhys_factor": 20.0, "classical_barrier_to_nonradiative_capture_eV": 1.15, "emission_peak_if_radiative_eV": 2.39, "emission_width_at_300_K_eV": 0.72}}, "structure": {"cell": {"a": 3.751, "c": 20.582}, "sites": [["Sr", "2a", 0, 0, 0], ["La", "4e", 0, 0, 0.1801], ["Al", "4e", 0, 0, 0.4107], ["O", "2b", 0, 0, 0.5], ["O", "4e", 0, 0, 0.2992], ["O", "8g", 0, 0.5, 0.099]], "relaxed_in": "r²SCAN", "starting_structure": "a calculated one from the Materials Project"}, "ground_state": {"method": "r²SCAN", "program": "our DFT code", "energy_above_hull_meV_per_atom": 8, "magnetic_order": "none"}, "notes_on_the_results": {"notes": ["Aligned by the mean electrostatic potential, HSE06's valence-band top lies 0.78 eV below r²SCAN's, and its conduction-band bottom 0.28 eV above r²SCAN's, whose gap is 3.31 eV with the supercell's settings. Unless it is said below, a deep level stays put while those edges move, so its depth changes by that edge's shift.", "At a charge of +2, its 2 nearest Al (at first 1.84 Å away) move about 0.4 Å outwards. At a charge of +1, with one unpaired electron, its 2 nearest Al (at first 1.84 Å away) move about 0.25 Å outwards. At a charge of 0, its 2 nearest Al (at first 1.84 Å away) move about 0.15 Å inwards.", "These energies put the crystal 8 meV per atom above its competing phases of other formulas, which is within the functional's error, so it is taken as level with them, which narrows the chemical potentials' range or fixes them.", "At a charge of +1 the defect can capture a hole from the valence-band top, which frees 3.64 eV. The atoms then move, by 1.8 amu^½ Å in mass-weighted distance, and give 1.25 eV to phonons, so the emission peaks at 2.39 eV. Of that relaxation, 0.37 eV is the correction for the cell's size, mostly for the ions' polarisation beyond it. The motion and its forces are only those within the cell. By the forces that set off that motion, the phonons' mean energy is 62 meV, and so the Huang–Rhys factor is 20. That makes the band 0.66 eV wide at half its height in the cold, and 0.72 eV at 300 K. The two states' parabolas cross 1.1 eV up, which is the classical barrier to capture without light. Any error in HSE06's gap passes into these energies. Stiff modes rule the phonons' mean energy, so the Huang–Rhys factor is a lower bound. The hole is taken from its band's edge, though by this method it first traps itself in this crystal, by 0.51 eV, which would lower the zero-phonon line by as much. In our tests in GaN, this method's emission peaks were 0.15 to 0.9 eV too low.", "Much of the conduction-band bottom lies on La, whose 4f levels r²SCAN misplaces, so the defect's levels are less sure than usual. No run was made at a negative charge, since the search stops where PBEsol shows no level of the defect's own for more electrons, so such a state isn't ruled out.", "O₂ is taken as no richer than at 1000 K and 1 bar, and all else is at 0 K. With the Fermi level less than 3.13 eV above the valence-band top its energy is below zero, so it would form until it had pushed the Fermi level back.", "HSE06 often makes so wide a gap too narrow, by a few tenths of an eV or, in the widest, by over 2 eV, so levels may lie further from one edge or both than is given, and one just inside the true gap may be missed. The edges' error also passes into the formation energies of charged states, and of those with a shallow or localised carrier."]}, "run_times": {"this_property": ["Our DFT code, r²SCAN single point (12 atoms, 72 k-points): 7 s on 4 vCPUs (Intel Xeon Platinum 8488C).", "Our DFT code, HSE06 single point with band energies (12 atoms, 49 k-points, bands at 4 k-points): 49 s on 16 vCPUs (AMD EPYC).", "Our DFT code, r²SCAN single point with band energies (12 atoms, 144 k-points, bands at 4 k-points): 8 s on 4 vCPUs (Intel Xeon).", "Our DFT code, r²SCAN DFPT Γ-point phonons, permittivity and Born charges with their ground state (12 atoms, 72 k-points, further k-points of its own for the field's response): 82 s on 4 vCPUs (Intel Xeon Platinum 8124M).", "pydefect, finite-size charge corrections, 10 runs: 2 to 3 s each on 4 vCPUs, summing to 25 s.", "Its runs, timed or not, include those on the perfect crystal, and any on an element, but not those behind its hull of competing phases."]}}